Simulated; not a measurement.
{"formula": "C16H14BrNO2", "space_group": "P2_1", "property": "relaxed structure and formation energy", "method": {"name": "r²SCAN+rVV10", "program": "dft", "known_error": "On molecular and organic crystals with hydrogen in our tests, none with a Hubbard U, it put 14 formation energies 0.1 eV per atom below their measured enthalpies, and made volumes 5% too small, on average. Its competing phases and elements may have used any of our builds. Put on one zero, their energies agreed within 0.13 meV per atom in nine of ten, but about one magnetic run in fifty ended in another state."}, "notes": ["The hull is built from a list of measured and predicted phases of these elements, in the same method. Most of those were relaxed by a learned potential and then loosely by DFT, which in a few left the potential's cell as it was.", "The formation energy leaves out zero-point energy, which matters with so much hydrogen.", "The cohesive energy is relative to free atoms, and not to free molecules.", "An organic compound can lie far above the hull and still keep, since its bonds change only over high barriers.", "The groups are judged by their atoms' distances, and leave out bonds to metals.", "A label such as C1 counts that element's sites, in the structure's order.", "The formation energy is relative to graphite, H₂ molecules, O₂ molecules, N₂ molecules and solid Br₂.", "Our list of phases has no other structure of this formula, so none was compared.", "In a crystal of molecules, the gap in r²SCAN+rVV10 was typically 35 to 45% narrower than by G₀W₀ in our tests."], "structure": {"cell": {"a": 5.828, "b": 7.818, "c": 15.198, "beta": 97.24}, "sites": [["C", "2a", -0.0018, 0, 0.2282], ["C", "2a", 0.0344, 0.2746, 0.4209], ["C", "2a", 0.0816, 0.6129, 0.3848], ["C", "2a", 0.0839, 0.799, 0.3635], ["C", "2a", 0.0856, 0.6757, 0.1368], ["C", "2a", 0.111, 0.1083, 0.1625], ["C", "2a", 0.1494, 0.8757, 0.6155], ["C", "2a", 0.1539, 0.5522, 0.0796], ["C", "2a", 0.1614, 0.8631, 0.2734], ["C", "2a", 0.2342, 0.7295, 0.2109], ["C", "2a", 0.2515, 0.3491, 0.4384], ["C", "2a", 0.2774, 0.5213, 0.4191], ["C", "2a", 0.3591, 0.9431, 0.3357], ["C", "2a", 0.3737, 0.482, 0.0971], ["C", "2a", 0.4521, 0.654, 0.2274], ["C", "2a", 0.477, 0.0298, 0.8287], ["H", "2a", -0.0151, 0.1957, 0.1273], ["H", "2a", 0.0068, 0.1414, 0.4359], ["H", "2a", 0.0602, 0.5817, 0.7208], ["H", "2a", 0.0376, 0.513, 0.022], ["H", "2a", 0.0853, 0.2308, 0.8784], ["H", "2a", 0.0774, 0.3584, 0.6228], ["H", "2a", 0.1581, 0.4368, 0.8036], ["H", "2a", 0.1836, 0.0297, 0.1134], ["H", "2a", 0.2521, 0.1847, 0.1964], ["H", "2a", 0.3206, 0.8208, 0.6318], ["H", "2a", 0.3068, 0.973, 0.8146], ["H", "2a", 0.3995, 0.2748, 0.4667], ["H", "2a", 0.4453, 0.5823, 0.4309], ["H", "2a", 0.4274, 0.1888, 0.7152], ["O", "2a", 0.2827, 0.8891, 0.4122], ["O", "2a", 0.4722, 0.5277, 0.6695], ["N", "2a", 0.1281, 0.0419, 0.6319], ["Br", "2a", 0.4766, 0.3203, 0.0174]], "relaxed_in": "r²SCAN+rVV10", "before_relaxation": {"source": "a measured one from the Crystallography Open Database", "space_group": "P2_1", "cell": {"a": 5.954, "b": 8.03, "c": 15.54, "beta": 96.65}, "sites": [["C", "2a", 0.0058, 0, 0.2285], ["C", "2a", 0.0362, 0.2909, 0.419], ["C", "2a", 0.0833, 0.619, 0.3819], ["C", "2a", 0.0838, 0.802, 0.3611], ["C", "2a", 0.0908, 0.6784, 0.1382], ["C", "2a", 0.1188, 0.1065, 0.1647], ["C", "2a", 0.1362, 0.8842, 0.621], ["C", "2a", 0.1541, 0.5608, 0.0832], ["C", "2a", 0.1666, 0.8618, 0.2724], ["C", "2a", 0.2358, 0.73, 0.2107], ["C", "2a", 0.2455, 0.3639, 0.4397], ["C", "2a", 0.2705, 0.5328, 0.4196], ["C", "2a", 0.3599, 0.9413, 0.3326], ["C", "2a", 0.367, 0.491, 0.0967], ["C", "2a", 0.4466, 0.6576, 0.2233], ["C", "2a", 0.4864, 0.0361, 0.832], ["H", "2a", 0.0114, 0.1901, 0.139], ["H", "2a", 0.0129, 0.1773, 0.4325], ["H", "2a", 0.0441, 0.5728, 0.7259], ["H", "2a", 0.0513, 0.5262, 0.0352], ["H", "2a", 0.0552, 0.2269, 0.8727], ["H", "2a", 0.0625, 0.3557, 0.6291], ["H", "2a", 0.1301, 0.4465, 0.8023], ["H", "2a", 0.1665, 0.0354, 0.1188], ["H", "2a", 0.2512, 0.1623, 0.1951], ["H", "2a", 0.2773, 0.8309, 0.6371], ["H", "2a", 0.342, 0.985, 0.8208], ["H", "2a", 0.3695, 0.3014, 0.4668], ["H", "2a", 0.4127, 0.5867, 0.4317], ["H", "2a", 0.4505, 0.1918, 0.7286], ["O", "2a", 0.279, 0.8894, 0.409], ["O", "2a", 0.4741, 0.5236, 0.6707], ["N", "2a", 0.1189, 0.048, 0.6392], ["Br", "2a", 0.4662, 0.3337, 0.0166]]}}, "values": {"formation_energy_eV_per_atom": -0.1, "energy_above_hull_meV_per_atom": 251, "cohesive_energy_eV_per_atom": 5.04, "band_gap_eV": 3.85, "gap_is_direct": false, "least_direct_gap_eV": 3.91, "density_g_per_cm3": 1.61, "volume_Å3_per_atom": 10.1, "magnetic_order": "none", "covalent_groups_of_non_metals_per_formula_unit": {"C16H14BrNO2": 1}, "dimensions_of_bonding": 0, "is_polar": true, "nearest_neighbours_Å": {"C–H": 1.08, "C–O": 1.2, "C–N": 1.33, "C–C": 1.39, "C–Br": 1.9}, "neighbours": {"C1": "2 H at 1.09 Å (105° apart) and 2 C at 1.52 and 1.54 Å (C–C–C 113°)", "C2, C5, C8, C11, C12, C15 and C16": "1 H at 1.08 Å and 2 C at 1.39 to 1.40 Å (C–C–C 118 to 121°)", "C3": "1 N at 1.34 Å and 2 C at 1.39 and 1.49 Å", "C4": "1 H at 1.09 Å, 1 O at 1.47 Å and 2 C at 1.49 and 1.58 Å", "C6": "3 H at 1.09 Å and 1 C at 1.52 Å", "C7": "1 H at 1.09 Å, 1 N at 1.33 Å and 1 C at 1.39 Å (N–C–C 123°)", "C9": "4 C at 1.51 to 1.58 Å", "C10": "3 C (1 at 1.39, 1 at 1.40 and 1 at 1.51 Å)", "C13": "2 O at 1.20 and 1.36 Å (126° apart) and 1 C at 1.53 Å", "C14": "2 C at 1.39 Å (121° apart) and 1 Br at 1.90 Å", "H1, H2, H3, H4, H5, H6, H7, H8, H9, H10, H11, H12, H13 and H14": "1 C at 1.08 to 1.09 Å", "O1": "2 C at 1.36 and 1.47 Å (92° apart)", "O2": "1 C at 1.20 Å", "N": "2 C at 1.33 and 1.34 Å (118° apart)", "Br": "1 C at 1.90 Å"}, "lowest_mixture_of_other_formulas": [{"formula": "C", "share_of_atoms": 0.426}, {"formula": "CH4", "space_group": "I-43m", "share_of_atoms": 0.221, "formation_energy_eV_per_atom": -0.258, "structure_is_from": "the Materials Project"}, {"formula": "H2O", "space_group": "R-3", "share_of_atoms": 0.176, "formation_energy_eV_per_atom": -1.067, "structure_is_from": "the Materials Project"}, {"formula": "NH4Br", "space_group": "P-43m", "share_of_atoms": 0.176, "formation_energy_eV_per_atom": -0.6, "structure_is_from": "the Materials Project"}], "energy_above_that_mixture_meV_per_atom": 251}, "measured": ["Measured at 125 K: a = 5.954 Å, b = 8.030 Å, c = 15.540 Å and β = 96.65° (Journal of Organic Chemistry, 2013; COD 4028169). The relaxed volume is 6.9% smaller. In the measured cell, the relaxed fractional coordinates put every atom but H within 0.14 Å of its measured place, and every H within 0.29 Å. A measured place of H is often rough, above all where it was found with X-rays, which hardly see H and put it too near the atom that it is bonded to."], "notes_on_the_results": {"notes": ["DFT reaches this structure both by itself and after a learned potential has taken the relaxation's first steps. No distortion of lower symmetry was looked for, except any that an order of spins or orbitals brings, so the crystal may be unstable against one.", "Its volume ends 7% smaller than in the measured structure from which it began. The calculation leaves out thermal and zero-point expansion.", "The strongest bonds, judged by their lengths, form separate C₁₆H₁₄O₂NBr groups, and the shortest contact between those is H–H at 2.27 Å. Between atoms other than H it is C–N at 3.16 Å.", "No moments survive from a start with parallel spins.", "The band gap is indirect, from the zone-boundary point k = (0.5, 0.5, 0) to the zone-boundary point k = (0, 0, 0.5). The least direct gap lies at Γ. Here k is in the reciprocal axes of the conventional cell."]}, "run_times": {"relaxation_and_ground_state": ["The learned potential PET-MAD, first guess at the structure, which DFT may not use (68 atoms): 30 s on 4 vCPUs (Intel Xeon).", "r²SCAN+rVV10 single point, 2 runs (68 atoms, 12 k-points, spin-polarised): 11 to 14 s each on 16 vCPUs (AMD EPYC).", "r²SCAN+rVV10 relaxation, 3 runs (68 atoms): from 29 s (60 k-points, 2 steps) to 56 s (12 k-points, 16 steps) on 16 vCPUs, summing to 2.0 min.", "r²SCAN+rVV10 single point with band energies, 2 runs (68 atoms, 16 k-points): 40 s (bands at 26 k-points) and 83 s (bands at 52 k-points) on 16 vCPUs.", "Together these used 74 vCPU-minutes."]}}